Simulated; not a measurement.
{"formula": "CsK2MnCl8", "space_group": "P2/m", "property": "electric field gradients and quadrupole couplings", "method": {"name": "r²SCAN+U+rVV10 (U = 1.7 eV on Mn)", "program": "dft", "known_error": "In our tests on 74 crystals, none a known magnet or with a U, 83 quadrupole couplings lay typically 10% from the measured ones, but small ones can be far off, and in four salts with nearly degenerate d orbitals Fe's Mössbauer splittings were mostly 1.6 to 3 times too large."}, "notes": ["The gradients are for atoms at rest. Vzz is the tensor's principal value of largest size. A coupling is the size of eQVzz/h, for the isotope's tabulated quadrupole moment Q (Stone, IAEA, INDC(NDS)-0833, 2021). A site's number counts its element's sites in the structure's order.", "The gradients are those of the magnetic state, whose order, uneven filling of the orbitals or slight distortion can give a site a gradient or an asymmetry that the structure's symmetry forbids. Where it makes a site's atoms differ, the largest is given. An NQR line leaves out the hyperfine field of that order, which would split it.", "The remaining notes are on the crystal's structure and ground state.", "r²SCAN+U+rVV10 can choose the wrong magnetic order, or give one to a crystal that really has none."], "caution": "The crystal's structure or ground state is in some doubt; see the notes after the results.", "structure": {"cell": {"a": 5.597, "b": 6.652, "c": 8.985, "beta": 106.93}, "sites": [["Cs", "1a", 0, 0, 0], ["K", "2n", 0.3468, 0.5, 0.6851], ["Mn", "1c", 0, 0, 0.5], ["Cl", "2m", 0.3442, 0, 0.7152], ["Cl", "2n", 0.2465, 0.5, 0.0027], ["Cl", "4o", 0.1664, 0.2441, 0.3801]], "relaxed_in": "r²SCAN+U+rVV10 (U = 1.7 eV on Mn)", "starting_structure": "a calculated one from the Alexandria database"}, "values": {"sites": {"Cs": {"Vzz_1e21_V_per_m2": 6.15, "asymmetry": 0.23, "isotope": "133Cs", "quadrupole_coupling_size_MHz": 0.51, "highest_NQR_line_MHz": 0.109}, "K": {"Vzz_1e21_V_per_m2": -1.31, "asymmetry": 0.28, "isotope": "39K", "quadrupole_coupling_size_MHz": 1.91, "highest_NQR_line_MHz": 0.967}, "Mn": {"Vzz_1e21_V_per_m2": 0.28, "asymmetry": 0.37, "isotope": "55Mn", "quadrupole_coupling_size_MHz": 2.23, "highest_NQR_line_MHz": 0.651}, "Cl1": {"Vzz_1e21_V_per_m2": 20.7, "asymmetry": 0.14, "Vzz_axis": "towards a neighbouring Mn", "isotope": "35Cl", "quadrupole_coupling_size_MHz": 40.9, "highest_NQR_line_MHz": 20.5}, "Cl2": {"Vzz_1e21_V_per_m2": 26.9, "asymmetry": 0.0, "Vzz_axis": "along a (towards a neighbouring Cl)", "isotope": "35Cl", "quadrupole_coupling_size_MHz": 53.2, "highest_NQR_line_MHz": 26.6}, "Cl3": {"Vzz_1e21_V_per_m2": 20.3, "asymmetry": 0.08, "Vzz_axis": "towards a neighbouring Mn", "isotope": "35Cl", "quadrupole_coupling_size_MHz": 40.0, "highest_NQR_line_MHz": 20.0}}}, "ground_state": {"method": "r²SCAN+U+rVV10", "program": "dft", "energy_above_hull_meV_per_atom": 57, "magnetic_order": "antiferromagnetic"}, "notes_on_the_results": {"notes": ["By Löwdin's projections, Cl1's p orbital along the axis of Vzz holds 1.60 electrons, and the two across it 1.93 each on average; Cl2's p orbital along the axis of Vzz holds 1.48 electrons, and the two across it 1.93 each on average; Cl3's p orbital along the axis of Vzz holds 1.61 electrons, and the two across it 1.93 each on average. These counts move charge from anions to cations, so they compare only between sites with like neighbours, and to about 0.03 electron. In our tests such counts followed large changes of a gradient, but not always those of about 10%.", "The remaining notes are on the crystal's structure and ground state.", "The crystal comes out as a metal with its U, which suits insulators: a U favours moments, and an order of charges or orbitals that would open a gap can be missed."]}, "run_times": {"this_property": ["r²SCAN+U+rVV10 single point with electric field gradients (24 atoms, 75 k-points, spin-polarised): 58 s on 16 vCPUs (Intel Xeon).", "r²SCAN+U+rVV10 single point (24 atoms, 75 k-points, spin-polarised): 57 s on 16 vCPUs (Intel Xeon).", "Together these used 31 vCPU-minutes."]}}